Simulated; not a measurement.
{"formula": "Mo3N2", "space_group": "R-3m", "property": "surface energy and work function", "of": {"face": "(1 0 -1 1)", "termination": "N, with Mo at 0.38 Å beneath it as cut"}, "method": {"name": "r²SCAN on a slab", "program": "dft", "known_error": "In our r²SCAN tests, work functions were 0.2 eV too low on average and up to 0.7 (37 faces of 16 crystals), and five elements' mean surface energies within 21% of measurement; compounds' are untested."}, "notes": ["The surface stress is rough: in our test on one face of a metal, it went from 0.8 to 1.9 N/m with the mesh and the thickness.", "The cut breaks 30.7 Mo–Mo (2.85 to 2.86 Å) and 17.5 Mo–N (2.13 to 2.20 Å) bonds per nm², for the two new faces together.", "The slab is bare and stoichiometric. A learned potential (PET-OMat) chose its cut and starting positions, from which r²SCAN relaxed it. A reconstruction may have been missed, and no other thickness was tried."], "structure": {"cell": {"a": 2.851, "c": 23.88}, "sites": [["Mo", "3a", 0, 0, 0], ["Mo", "6c", 0, 0, 0.1178], ["N", "6c", 0, 0, 0.2724]], "relaxed_in": "r²SCAN", "starting_structure": "a calculated one from the Open Quantum Materials Database", "slab": {"atoms": 30, "thickness_A": 14.7, "surface_cell": {"a": 2.85, "b": 8.13, "gamma": 100.1}}}, "values": {"surface_energy_J_per_m2": 2.65, "work_function_eV": 4.5, "tensile_surface_stress_averaged_over_directions_N_per_m": 1.2, "outer_atoms_move_out_from_slab_middle_A": {"N": -0.17}}, "ground_state": {"method": "r²SCAN", "program": "dft", "energy_above_hull_meV_per_atom": 15, "magnetic_order": "none"}, "run_times": {"this_property": ["The learned potential PET-OMat, first guess at the structure, which DFT may not use (5 atoms): 11 s on 4 vCPUs (AMD EPYC).", "The learned potential PET-OMat, screening and relaxations of candidate slabs, 3 runs (at most 112 atoms): from 34 s (1 face) to 2.4 min (12 faces) on 16 vCPUs, summing to 3.6 min.", "r²SCAN relaxation in a fixed cell, 4 runs (cell with vacuum): from 10 s (10 atoms, 169 k-points, 7 steps) to 53 s (30 atoms, 65 k-points, 8 steps) on 16 vCPUs (AMD EPYC), summing to 2.2 min.", "r²SCAN single point, 4 runs: from 27 s (10 atoms, 1,881 k-points) to 34 s (30 atoms, 133 k-points, cell with vacuum) on 16 vCPUs (AMD EPYC), summing to 2.0 min.", "r²SCAN single point, 4 runs: from 18 s (10 atoms, 361 k-points, cell with vacuum) to 60 s (5 atoms, 3,591 k-points) on 4 vCPUs (AMD EPYC), summing to 2.7 min.", "Together these used 2.3 vCPU-hours.", "These runs were for 4 cuts of its faces together."]}}